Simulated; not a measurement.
{"film": "amorphous In–Si–Zn oxide (In:Si:Zn = 3:1:2)", "defect": "one added H", "series": "Added H atoms in amorphous In–Si–Zn oxide (In:Si:Zn = 3:1:2), from site to site", "method": "Plane-wave PAW DFT in our DFT code, at the one k-point (¼, ¼, ¼) and at the film's own fixed lattice. r²SCAN found the structures, with the middle of a smooth cutoff at 330 eV in the searches and then at 540 eV. HSE06, DD-PBE0 and HISS are single points at those structures, at 510 eV. DD-PBE0 has 1/ε∞ = 0.282 of exact exchange, by the film's calculated ε∞, and HISS is a double range-separated hybrid. An even number of electrons was relaxed without spin, and then tested for a lower magnetic state in r²SCAN, but in the hybrids only at saddles with a narrow gap. \"HSE06, relaxed\" is no single point, but has each structure converged again in HSE06. At each charge DFT relaxed starting structures about the site, and for a full shell that stayed there a learned potential proposed more. The lowest form at the site was taken, which needn't be the lowest in the cell. Where hops were searched, it then settled, step by step, into any lower minimum that it reaches with its electrons kept, either over less than 0.2 eV or, if that minimum is no hop away, by a way no higher than its lowest hop. Values are for the settled form unless they say otherwise. H was searched throughout one sphere, of radius 3.5 Å about an O, so its forms lie at different places. At +1 it's a hydroxyl. At −1 it was searched as H⁻ on metal, and separately as a hydroxyl beside two electrons that metals trap within 4.2 Å of the H, and a level takes the lower of those in each method unless it says otherwise. That second search mostly began by drawing two metals together as the O between them made way, or by making room for a lone pair on any Sn, Sb or Ge. It had no learned potential, hops or settling, so how fast its form arises is unknown, and charge 0 wasn't started from it. A formation energy has the Fermi level at the conduction edge, counts O from ½O₂ and H from ½H₂ at rest, and has Kumagai and Oba's correction for a charge's images. A level (q/q′) is the Fermi level at which those charges tie. Levels are counted from the same method's conduction edge in the perfect cell, with its atoms at rest, so a negative one is in the gap and a positive one in the band. That edge is at Γ, from a 2×2×2 mesh. Electrons that spread over more than a quarter of the atoms are the band's, and give no value. Atoms' shares and charges, lengths and harmonic wavenumbers are r²SCAN's. A free energy adds the ideal gas and three modes for each atom that comes or goes, and no other change in the film's vibrations or edges. To see whether the glass itself had relaxed, each full shell's form was undone, with any missing O put back in the best of up to 25 holes. A form one hop away wasn't, and may include such a gain. It's the end of one of the lowest few hops, and others may end lower. A metal counts as bonded to O and to H within 2.65 and 2.45 Å for In, 2.15 and 1.95 Å for Si and 2.5 and 2.25 Å for Zn. A bond to O is broken or made if it passes that by 0.15 Å on both sides. Coordinates are in Å from the O, the vacant site, the H or the middle of two H.", "film's_making": "The film is modelled by 6 cubic and periodic cells of 145 atoms, with no surface and no hydrogen of their own. They're fully oxidised (In at +3, Si at +4, Zn at +2), so no cation dopes them, and they have no carriers. A learned potential cooled each from a melt, at 30 K/ps from 1,900 to 700 K, at no pressure. Its cations began mixed at random, and cells so small can't show whether they would separate. r²SCAN relaxed the cells to zero pressure, though a cube keeps a shear stress, mostly of 1 to 2 GPa, and aged them: it put a vacancy (neutral, and +2) or a proton at each O, or a hydride beside each metal atom, relaxed, undid that and relaxed again, and kept forms that were over 0.04 eV lower with no O–O or metal–metal bond. A wider search can still find lower ones. A sputtered or ALD film isn't made so, and its structure may differ.", "known_errors": "A random sample of defects was repeated, across some tens of amorphous oxides of In or Sn with various other cations. At the same structures, 34 r²SCAN levels differed in VASP by 0.03 eV, and 70 formation energies by 0.05 (root mean squares; 2 and 4% of the gap). From each method's conduction edge, 136 levels lay on average 0.53 eV higher in r²SCAN than in the RPA with G₀W₀'s edge, and 0.38 higher in HSE06 (20 and 14% of G₀W₀'s gap). DD-PBE0's and HISS's differed from the RPA's by 2 and 4% of it (root mean squares), though their gaps are 19 and 23% wider. None of those was a one-electron level, or that of a hydroxyl's own search. At 16 sites in ten oxides with other cations than In, Ga and Zn, about 50% more starts were added to r²SCAN's search for a hydroxyl at −1. Fourteen kept their energy within 0.05 eV. One came out 0.09 eV higher, and one 0.74 lower, which lowers its level by about a third of r²SCAN's gap. The following tests are of the same methods in amorphous In–Ga–Zn oxides. At 34 sites r²SCAN's search was repeated with twice the effort and another seed. Of their 60 forms, 49 kept their energy within 0.05 eV. Seven came out lower, by up to 0.4 eV (about 30% of r²SCAN's gap), and four higher, by up to 0.75. Forms in five compositions were relaxed again in cells eight times as large, in r²SCAN at the lower cutoff and with no new search. Some bare vacancies then gave their electrons to the band, and fell by 0.4 to 1.5 eV (30% of r²SCAN's gap or more), so the small cell can hold forms that a film wouldn't. They were all three neutral ones whose filled level lay within 0.3 eV of the conduction edge, three of 13 from there to 0.7, and seven of nine at +1 within 0.6, but none of 13 deeper forms. With electrons kept at the defect, 39 levels moved by 0.05 eV (root mean square; 4% of that gap), and 81 formation energies by 0.06, but 20 others, in which more than five atoms move over 0.5 Å, by 0.18 (15%). Those tests were made before the hydroxyl was searched at −1. With about twice the starts its energy stayed within 0.05 eV at 17 of 24 sites, fell at six, by up to 0.3 eV (about 25% of r²SCAN's gap), and rose at one, by 0.4. A site then also starts from the whole cell's other minima, which lowered about one in eight, by a median of 0.3 eV and up to 1.2. Others may be missed by as much. In cells eight times as large, 20 forms with two electrons trapped beside one H were relaxed again too. Five of the nine whose filled level lay over r²SCAN's conduction edge or within 0.3 eV of it gave them to the band, but none of 11 deeper ones. With their electrons kept, their levels moved by 0.05 eV (root mean square; 3% of r²SCAN's gap). With the hydroxyl, 13 r²SCAN levels differed in VASP by 0.02 eV (2% of the gap), and 11 lay on average 0.57 eV over the RPA's, HSE06's 0.36 over, DD-PBE0's 0.04 under and HISS's 0.06 over (19, 12, 1 and 2% of G₀W₀'s gap). The correction for images puts its whole charge at the H, which by a model of two point charges lowers its level by about 0.02 eV.", "lab_check": "Nothing that this method gives for defects in this film has been checked against measurements. Against six measured amorphous oxides with Sn or Mg, HSE06's gaps were on average 31% too narrow, and HISS's and DD-PBE0's 12 and 15% off (root mean squares). What follows is of the same method in oxides of In, Ga and Zn alone. We found no measured thermodynamic level or formation energy of this defect in an amorphous film, so those and their trends with composition are unchecked. r²SCAN and HSE06 make H a shallow donor in crystalline ZnO, In₂O₃ and β-Ga₂O₃, as H or muonium is observed to be, while DD-PBE0 and HISS put its (+1/−1) level 0.3 eV under β-Ga₂O₃'s conduction edge. In dense amorphous InGaZnO₄ each method makes the lowest H⁺ stabler than the lowest H⁻ up to the conduction edge, in all eight cells, and in HSE06 no neutral atom was stable at any of 58 sites, as measured carriers and muons imply. A hydroxyl beside two trapped electrons, which was searched after that check, is stabler than the cell's lowest H⁺ at the edge in one of them in DD-PBE0 and HISS, and in none in r²SCAN or HSE06. With no bar set, H⁻'s filled level there (at the 50 or so sites where it stood out from the valence band) was on average 27% shallower in HSE06 than a measured state that grows with H but may be OH's, and 3 to 6% deeper in HISS and DD-PBE0. Five of hydrogen's harmonic wavenumbers in crystalline ZnO and In₂O₃ were 5.3% from measured ones in r²SCAN (root mean square, with the stretches' anharmonicity taken out), which just misses our bar of 5%. HSE06's gap of amorphous InGaZnO₄ is 21% under measured ones, and DD-PBE0's and HISS's are 8 to 9% over.", "cell": {"atoms": "In30 Si10 Zn20 O85", "side_Å": 12.19, "film's_density_g/cm³": 5.81}, "site": "cell 4, site 113, an O that was chosen at random, apart from its cell's others", "cell's_gap_eV": {"r²SCAN": 1.38, "HSE06": 2.46, "DD-PBE0": 3.46, "HISS": 3.33, "HSE06, relaxed": 2.53}, "calculated_static_permittivity_in_the_correction": 13.3, "charges": [{"charge": "+1", "starting_structures": "58, of which 16 went to another place or bonding", "hydrogen_is": "a hydroxyl", "hydrogen": [{"nearest_O_Å": 0.986, "next_O_Å": 1.78, "between_those_O_Å": 2.74, "nearest_O's_metals": "Zn at 1.98 Å (4 O), In at 2.18 Å (5 O), In at 2.18 Å (6 O)", "Bader_charge_e": 0.6}], "from_the_chosen_site_Å": 2.66, "film's_change": {"furthest_move": "O by 0.97 Å", "move_over_0.5_Å": "3 O and 1 Zn", "bonds_broken": "3 In–O and 2 Zn–O", "bonds_made": "1 In–O and 1 Zn–O"}, "atoms_within_3.5_Å_xyz": "H 0.00 0.00 0.00; O -0.94 -0.29 -0.09; O 1.48 0.82 0.57; Zn 2.26 -0.63 -0.49; O 1.18 -2.16 -0.28; Zn -1.37 -0.49 -2.01; In -1.81 1.19 1.24; Zn 0.68 2.30 -0.80; In -1.09 -2.05 1.18; O -0.21 1.21 -2.34; Zn 1.02 0.17 2.55; O -1.05 -0.23 2.54; O -1.27 2.64 -0.22; O 0.61 -2.40 2.34; O -0.24 -1.67 -3.02; O -1.57 -3.01 -0.76; Zn 0.93 0.04 -3.37", "H's_wavenumbers_cm⁻¹": [3288, 1032, 964], "formation_energy_eV": {"r²SCAN": -0.87, "HSE06": -0.75, "DD-PBE0": -0.35, "HISS": -0.51, "HSE06, relaxed": -0.7}, "of_which_the_images'_correction_in_r²SCAN_eV": 0.11, "to_add_for_a_free_energy_eV": {"for its H, against 0.05 bar of H₂": {"100 °C": 0.45}}}, {"charge": "0", "searched_without": "any start from the hydroxyl beside trapped electrons, which with one electron may be a form too, and the lowest", "starting_structures": "2, of which 1 gave electrons to the conduction band", "hydrogen_is": "H on metal", "hydrogen": [{"nearest_O_Å": 2.19, "its_metals": "Zn at 1.73 Å (4 O), Zn at 1.87 Å (4 O)", "Bader_charge_e": -0.13}], "from_the_chosen_site_Å": 2.58, "film's_change": {"furthest_move": "O by 0.88 Å", "move_over_0.5_Å": "1 O", "bonds_broken": "1 In–O"}, "formation_energy_eV": {"r²SCAN": 2.02, "HSE06": 2.36, "DD-PBE0": 2.41, "HISS": 2.57}}, {"charge": "−1", "searched_as": "H⁻ on metal", "starting_structures": "45, of which 6 went to another place or bonding and 14 gave electrons to the conduction band", "hydrogen_is": "H on metal", "hydrogen": [{"nearest_O_Å": 2.422, "its_metals": "Zn at 1.60 Å (3 O), Zn at 1.67 Å (4 O)", "Bader_charge_e": -0.44}], "from_the_chosen_site_Å": 2.7, "film's_change": {"furthest_move": "O by 0.90 Å", "move_over_0.5_Å": "1 O", "bonds_broken": "1 In–O"}, "atoms_within_3.5_Å_xyz": "H 0.00 0.00 0.00; Zn -0.92 -1.26 0.34; Zn 0.91 0.89 -1.08; O 0.70 0.59 2.24; O 2.42 -0.28 -0.40; O -0.38 2.41 -0.42; Zn 1.97 -0.80 1.43; O 0.06 0.08 -2.68; O -2.19 -0.41 1.54; O 0.58 -2.37 1.24; O -1.60 -1.71 -1.48; In 0.65 2.58 1.43; Si -0.45 -1.47 -2.63; O -2.36 1.16 -1.58; Si -1.94 2.47 -0.72; O 0.86 -2.34 -2.17; Zn -1.27 0.64 3.06", "H's_wavenumbers_cm⁻¹": [1959, 807, 688], "highest_filled_Kohn–Sham_level_with_over_8%_on_H,_where_near_or_over_the_valence_edge_eV": {"r²SCAN": -0.44, "HSE06": -1.34, "DD-PBE0": -2.31, "HISS": -2.08, "HSE06, relaxed": -1.5}, "formation_energy_eV": {"r²SCAN": 1.65, "HSE06": 1.54, "DD-PBE0": 1.11, "HISS": 1.2, "HSE06, relaxed": 1.48}, "of_which_the_images'_correction_in_r²SCAN_eV": 0.12, "a_lower_form_one_hop_away": {"hop": "H moves among the metals", "barrier_in_r²SCAN_eV": 1.44, "formation_energy_eV": {"r²SCAN": 1.42, "HSE06": 1.23, "DD-PBE0": 0.78, "HISS": 0.78, "HSE06, relaxed": 1.2}}, "to_add_for_a_free_energy_eV": {"for its H, against 0.05 bar of H₂": {"100 °C": 0.33, "250 °C": 0.45}}}, {"charge": "−1", "searched_as": "a hydroxyl beside two trapped electrons", "starting_structures": "95, of which 5 went to another place or bonding, 65 gave electrons to the conduction band and 1 trapped their charge elsewhere in the film", "hydrogen_is": "a hydroxyl", "hydrogen": [{"nearest_O_Å": 1.005, "next_O_Å": 1.54, "between_those_O_Å": 2.54, "nearest_O's_metals": "Si at 1.68 Å (4 O), Zn at 1.98 Å (4 O)", "Bader_charge_e": 0.65}], "trapped_electrons": {"of_the_highest_filled_level": "In with 3 O has 20% (and gains 0.69 e), In with 4 O has 14% (and gains 0.45 e)", "closest_of_those_metals": "In–In at 2.80 Å, against 3.87 in the perfect film"}, "from_the_chosen_site_Å": 2.96, "film's_change": {"furthest_move": "O by 2.56 Å", "move_over_0.5_Å": "8 O, 3 In, 2 Zn and 1 Si", "bonds_broken": "10 In–O and 3 Zn–O", "bonds_made": "5 In–O and 4 Zn–O"}, "atoms_within_3.5_Å_xyz": "H 0.00 0.00 0.00; O 0.40 -0.92 -0.01; O -0.54 1.43 -0.13; Si 1.54 -0.97 -1.25; Zn 0.77 -1.33 1.89; Si -2.13 1.18 -0.52; O 2.02 0.56 -1.41; O -2.35 -0.01 -1.55; Si 0.01 2.73 0.73; O -0.30 -0.08 2.89; O 1.52 2.32 1.13; O -2.94 0.82 0.85; O 0.92 -1.70 -2.53; Zn 2.85 1.44 0.08; O 2.69 -1.91 -0.65", "H's_wavenumbers_cm⁻¹": [2937, 1221, 1006], "trapped_electrons'_Kohn–Sham_level_eV": {"r²SCAN": -0.65, "HSE06": -1.27, "DD-PBE0": -2.17, "HISS": -1.81, "HSE06, relaxed": -1.34}, "formation_energy_eV": {"r²SCAN": 1.45, "HSE06": 1.1, "DD-PBE0": 0.66, "HISS": 0.72, "HSE06, relaxed": 1.06}, "of_which_the_images'_correction_in_r²SCAN_eV": 0.03, "relaxed_at_+1,_in_r²SCAN_at_the_lower_cutoff": {"over_the_form_given_at_+1_eV": 1.63, "film's_furthest_atom_from_its_first_place_Å": 2.23}}], "level_(+1/−1)_from_the_conduction_edge_eV": {"r²SCAN": 1.16, "HSE06": 0.92, "DD-PBE0": 0.5, "HISS": 0.61, "HSE06, relaxed": 0.88}, "that_level_with_each_form_at_−1_eV": {"searched as H⁻ on metal": {"r²SCAN": 1.26, "HSE06": 1.14, "DD-PBE0": 0.73, "HISS": 0.85, "HSE06, relaxed": 1.09}, "searched as a hydroxyl beside two trapped electrons": {"r²SCAN": 1.16, "HSE06": 0.92, "DD-PBE0": 0.5, "HISS": 0.61, "HSE06, relaxed": 0.88}}, "that_level_with_the_lower_forms_one_hop_away_eV": {"r²SCAN": 1.15, "HSE06": 0.92, "DD-PBE0": 0.5, "HISS": 0.61, "HSE06, relaxed": 0.88}, "stable_charge_at_the_conduction_edge,_before_any_hop": {"r²SCAN": "+1", "HSE06": "+1", "DD-PBE0": "+1", "HISS": "+1", "HSE06, relaxed": "+1"}, "those_methods_agree_on_it": true, "notes": ["At charge +1, the film doesn't go back once the defect is undone, but in r²SCAN stays 0.16 eV over where it began.", "At charge 0, in relaxed HSE06, the electrons lie in the conduction band, so there is no value.", "At charge 0, the program warns of gap_may_close in relaxed HSE06.", "At charge 0, relaxing in HSE06 led to another structure, with a move of 1.7 Å, so that has no value.", "In the second form at −1, the film doesn't go back once the defect is undone, but in r²SCAN stays 0.82 eV over where it began."], "note_on_the_runs": "A run of rough relaxations has up to four, with the time of all and the steps of the longest.", "run_times": ["rough r²SCAN relaxations of a search, in our DFT code, 60 runs (145 to 146 atoms): 53 to 2,003 s each on 4 vCPUs (AMD EPYC, Intel Xeon).", "relaxations with a learned potential, and not DFT, 2 runs (146 atoms): 5 to 7 s each on one shared H100.", "r²SCAN relaxation and single point, in our DFT code, 8 runs (145 to 146 atoms): 128 to 483 s each on 8 vCPUs (AMD EPYC, Intel Xeon).", "single points in HSE06, DD-PBE0, HISS, with the search for lower states, in our DFT code, 5 runs (145 to 146 atoms): 36 to 62 s each on one H100.", "HSE06 relaxation and single point, in our DFT code, 5 runs (145 to 146 atoms): 20 to 55 s each on one H100.", "r²SCAN force constants by finite differences, in our DFT code, 3 runs (146 atoms): 198 to 1,221 s each on 8 vCPUs (Intel Xeon).", "the molecule H₂ in each method, in our DFT code (2 atoms): 59 s on one H200.", "single points in r²SCAN, HSE06, DD-PBE0, HISS, with the search for lower states, in our DFT code (145 atoms): 92 s on one H100.", "single points in HSE06, with the search for lower states, in our DFT code (145 atoms): 34 s on one H100."]}